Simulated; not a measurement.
{"series": "Defects on O's site in In2O3, at a charge of +3, as scatterers of heat", "what_changes": "the guest", "about": "These values are gathered from the members' own records, and the series may have further members that aren't given here. A pair of members is compared in the methods that have both. The methods disagree on it if two put it in opposite orders, each by more than any stated margin, and it's otherwise too close to tell if one is within that margin. Signs are counted likewise. A percentage is null where the mean size is within the margin. Agreement between methods doesn't show that they're right.", "quantities": [{"quantity": "the thermal resistivity that 1e20 defects per cm³ add at 300 K, in m K/kW", "methods_and_checks": ["Each value is from VASP's force constants in that method, our T-matrix for one defect, and phono3py's Boltzmann equation, with our own sum over the three lowest branches. HSE06 and PBEsol take part of their force constants from r²SCAN, so the three aren't independent. Scattering by free carriers is left out, and for dopants that give them the measured added resistivity is typically four times r²SCAN's. For other impurities r²SCAN's is typically off by a factor of 1.6, either way. Both missed our pass mark of 1.5. Defects nearly always lower the conductivity, so the tally of signs says little here."], "members": [{"member": "N", "note": "It's rough in every method, for a reason that its own record gives. In r²SCAN the guest has moved 0.9 Å off the site of the O that it replaces, so it isn't a plain substitution.", "r²SCAN": 49.8, "HSE06": 47.7, "PBEsol": 61.7}, {"member": "P", "note": "In r²SCAN the guest has moved 1.7 Å off the site of the O that it replaces, so it isn't a plain substitution, and is more like an interstitial beside a vacancy.", "r²SCAN": 61.7, "HSE06": 54.7, "PBEsol": 77.3}, {"member": "As", "note": "In r²SCAN the guest has moved 1.7 Å off the site of the O that it replaces, so it isn't a plain substitution, and is more like an interstitial beside a vacancy.", "r²SCAN": 61.1, "HSE06": 59.4, "PBEsol": 68.8}], "agreement": {"all methods": {"on_each_member's_sign": {"agree": 3, "disagree": 0}, "on_each_pair's_order": {"agree": 2, "disagree": 1}}, "HSE06 against r²SCAN": {"on_each_member's_sign": {"agree": 3, "disagree": 0}, "on_each_pair's_order": {"agree": 2, "disagree": 1}, "mean_difference": -3.6, "mean_absolute_difference_as_percent_of_the_mean_size": 6.3, "mean_absolute_difference_in_changes_between_members_as_percent_of_their_mean_size": 44.5}, "PBEsol against r²SCAN": {"on_each_member's_sign": {"agree": 3, "disagree": 0}, "on_each_pair's_order": {"agree": 3, "disagree": 0}, "mean_difference": 11.7, "mean_absolute_difference_as_percent_of_the_mean_size": 20.4, "mean_absolute_difference_in_changes_between_members_as_percent_of_their_mean_size": 66.4}}}, {"quantity": "the fall in the conductivity, as a mean over directions, at 300 K with 1e20 defects per cm³, in per cent", "methods_and_checks": ["Each value is from VASP's force constants in that method, our T-matrix for one defect, and phono3py's Boltzmann equation, with our own sum over the three lowest branches. HSE06 and PBEsol take part of their force constants from r²SCAN, so the three aren't independent. Scattering by free carriers is left out, and for dopants that give them the measured added resistivity is typically four times r²SCAN's. For other impurities r²SCAN's is typically off by a factor of 1.6, either way. Both missed our pass mark of 1.5. Defects nearly always lower the conductivity, so the tally of signs says little here."], "members": [{"member": "N", "note": "It's rough in every method, for a reason that its own record gives. In r²SCAN the guest has moved 0.9 Å off the site of the O that it replaces, so it isn't a plain substitution.", "r²SCAN": 39.1, "HSE06": 36.9, "PBEsol": 43.0}, {"member": "P", "note": "In r²SCAN the guest has moved 1.7 Å off the site of the O that it replaces, so it isn't a plain substitution, and is more like an interstitial beside a vacancy.", "r²SCAN": 44.3, "HSE06": 40.2, "PBEsol": 48.5}, {"member": "As", "note": "In r²SCAN the guest has moved 1.7 Å off the site of the O that it replaces, so it isn't a plain substitution, and is more like an interstitial beside a vacancy.", "r²SCAN": 44.0, "HSE06": 42.2, "PBEsol": 45.6}], "agreement": {"margin": 1.0, "all methods": {"on_each_member's_sign": {"agree": 3, "disagree": 0}, "on_each_pair's_order": {"agree": 2, "disagree": 1}}, "HSE06 against r²SCAN": {"on_each_member's_sign": {"agree": 3, "disagree": 0}, "on_each_pair's_order": {"agree": 2, "disagree": 0, "too_close_to_tell": 1}, "mean_difference": -2.7, "mean_absolute_difference_as_percent_of_the_mean_size": 6.4, "mean_absolute_difference_in_changes_between_members_as_percent_of_their_mean_size": 44.2}, "PBEsol against r²SCAN": {"on_each_member's_sign": {"agree": 3, "disagree": 0}, "on_each_pair's_order": {"agree": 2, "disagree": 0, "too_close_to_tell": 1}, "mean_difference": 3.23, "mean_absolute_difference_as_percent_of_the_mean_size": 7.6, "mean_absolute_difference_in_changes_between_members_as_percent_of_their_mean_size": 50.0}}}, {"quantity": "the guest's mean stiffness against being moved alone, as a change in per cent from that of the atom that it replaces", "methods_and_checks": ["Each value is from VASP's force constants in that method, our T-matrix for one defect, and phono3py's Boltzmann equation, with our own sum over the three lowest branches. HSE06 and PBEsol take part of their force constants from r²SCAN, so the three aren't independent. Scattering by free carriers is left out, and for dopants that give them the measured added resistivity is typically four times r²SCAN's. For other impurities r²SCAN's is typically off by a factor of 1.6, either way. Both missed our pass mark of 1.5."], "members": [{"member": "N", "note": "It's rough in every method, for a reason that its own record gives. In r²SCAN the guest has moved 0.9 Å off the site of the O that it replaces, so it isn't a plain substitution.", "r²SCAN": 69.0, "HSE06": 90.0, "PBEsol": 71.0}, {"member": "P", "note": "In r²SCAN the guest has moved 1.7 Å off the site of the O that it replaces, so it isn't a plain substitution, and is more like an interstitial beside a vacancy.", "r²SCAN": 110.0, "HSE06": 122.0, "PBEsol": 107.0}, {"member": "As", "note": "In r²SCAN the guest has moved 1.7 Å off the site of the O that it replaces, so it isn't a plain substitution, and is more like an interstitial beside a vacancy.", "r²SCAN": 59.0, "HSE06": 68.0, "PBEsol": 54.0}], "agreement": {"margin": 2.0, "all methods": {"on_each_member's_sign": {"agree": 3, "disagree": 0}, "on_each_pair's_order": {"agree": 3, "disagree": 0}}, "HSE06 against r²SCAN": {"on_each_member's_sign": {"agree": 3, "disagree": 0}, "on_each_pair's_order": {"agree": 3, "disagree": 0}, "mean_difference": 14.0, "mean_absolute_difference_as_percent_of_the_mean_size": 17.6, "mean_absolute_difference_in_changes_between_members_as_percent_of_their_mean_size": 23.5}, "PBEsol against r²SCAN": {"on_each_member's_sign": {"agree": 3, "disagree": 0}, "on_each_pair's_order": {"agree": 3, "disagree": 0}, "mean_difference": -2.0, "mean_absolute_difference_as_percent_of_the_mean_size": 4.2, "mean_absolute_difference_in_changes_between_members_as_percent_of_their_mean_size": 13.7}}}]}